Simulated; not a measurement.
{"formula": "SrAg9Sn2", "space_group": "R-3m", "property": "optical response and colour of a metal", "method": {"name": "r²SCAN", "program": "dft", "known_error": "In our tests on 21 metals, its reflectance near 633 nm missed the measured one by 4 percentage points in the median, but by 19 to 28 in copper, TiN and AuAl₂, and in an earlier test by 38 in VN."}, "notes": ["The spectrum is that of independent particles, without local fields or spin–orbit coupling. The free electrons' damping isn't calculated, but taken as 0.1 eV. The transitions between bands are smeared by 0.1 eV, and their lifetimes, which would smooth peaks and dips, are left out.", "A reflectance is a flat surface's at normal incidence, and the colour is that of its mirror reflection in daylight. They and ε are means over polarisations. The film is free-standing and has that mean ε, and the sunlight is AM1.5G. The sphere is far smaller than the wavelength, and a value for a range is a mean over photon energy.", "r²SCAN puts the filled d bands of Ag too high, so any transitions from them begin too low, in a true metal by some tenths of an eV.", "The lowest plasmon is taken as the first energy at which ε₁ rises through zero with an ε₂ under 2, or under 5 if that zero is sharp. The strongest peak of energy loss can lie far higher. Over 8 eV ε₁ often grazes zero, so the plasmon can be many eV wide, and another zero could have counted. Its energy hasn't been tested against measurement."], "values": {"unscreened_plasma_energy_of_free_electrons_eV": 4.16, "least_unscreened_plasma_energy_over_polarisations_eV": 3.97, "polarisation_of_plasmon_and_onset": "along c", "lowest_plasmon_eV": 8.78, "interband_onset_eV": null, "reflectance_percent": {"450 nm": 57, "550 nm": 74, "633 nm": 77, "650 nm": 77}, "permittivity_at_633_nm": {"ε1": -18, "ε2": 14}, "interband_ε2": {"0.5 eV": 98, "0.75 eV": 67, "1 eV": 57, "1.25 eV": 48, "1.5 eV": 31, "2 eV": 13, "3 eV": 8.1, "5 eV": 3.6}, "plasmonic_quality_−ε1/ε2_at_633_nm": 1.3, "colour_CIELAB": {"L*": 89, "a*": -2, "b*": 12, "C*": 12}, "sunlight_absorbed_by_an_opaque_piece_percent": 27, "daylight_through_a_10_nm_film_percent": 32, "width_of_hyperbolic_range_eV": 0.0, "absorption_of_a_small_sphere_in_water_um2_per_um3": {"400 to 700 nm": 22, "700 to 1350 nm": 2.8}, "mean_interband_ε2_from_800_to_2500_nm": 58}, "structure": {"cell": {"a": 5.637, "c": 27.194}, "sites": [["Sr", "3a", 0, 0, 0], ["Ag", "3b", 0, 0, 0.5], ["Ag", "6c", 0, 0, 0.3342], ["Ag", "18h", 0.1643, 0.8357, 0.2481], ["Sn", "6c", 0, 0, 0.1455]], "relaxed_in": "r²SCAN", "starting_structure": "a calculated one from the Alexandria database"}, "ground_state": {"method": "r²SCAN", "program": "dft", "energy_above_hull_meV_per_atom": 105, "magnetic_order": "none"}, "notes_on_the_results": {"notes": ["The free electrons' plasma energy is 4.16 eV (4.0 across c and 4.5 along c). The plasmon is given for light polarised along c, where the crystal conducts best. With the transitions between bands, the lowest plasmon lies at 8.78 eV, where that polarisation's ε₁ rises through zero and ε₂, with the free electrons' part, is 1.4.", "For light polarised along c, the ε₂ of the transitions between bands is already over 1 at 0.3 eV, the lowest energy that is looked at, so no onset is given. A clear window, in which it stays under 1 just above the plasmon, is looked for only where the plasmon lies under 5 eV.", "At 633 nm, depending on the polarisation, it reflects 78% across c and 75% along c, a contrast of 3 points.", "The absorption of a small sphere of it in water has no strong, clear peak between 0.5 and 5 eV, but rises to 126 μm² per μm³ by 5 eV. The sphere's plasmon needs ε₁ near −3.5 and a small ε₂."]}, "run_times": {"this_property": ["r²SCAN single point with independent-particle optics (12 atoms, 256 k-points, 183 bands, k·p interpolation between the k-points): 4.4 min on 4 vCPUs (Intel Xeon)."]}}